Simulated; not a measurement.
{"formula": "SrTeO3", "space_group": "P2_1/c", "property": "lattice thermal conductivity", "of": {"temperature_K": 300}, "method": {"name": "the phonons' Boltzmann equation with three-phonon, four-phonon and isotope scattering, and wave-like tunnelling between branches, on forces from r²SCAN", "program": "The DFT code, phono3py 4.13 and FourPhonon 1.3, with our own scripts for the force constants", "known_error": "In our test of r²SCAN near 300 K on 44 crystals that are bonded in three dimensions, it lay typically 13% above single crystals' measured values and 50% above polycrystals', and one in ten was off by a factor of 2."}, "notes": ["The crystal is taken as perfectly ordered, and any mixing of its elements on one kind of site, as in a solid solution, would usually lower the conductivity, and greatly if their masses differ widely.", "The conductivity is a mean over directions, for the perfect lattice as it is at 0 K, whether or not that survives to this temperature.", "The force constants were fitted to the forces in 70 randomly displaced supercells, with Born charges found by perturbation theory with r²SCAN.", "The strongest bonds set the cubic forces' share, which says little of a loosely held atom.", "The carriers' medians are weighted by the heat that each mode carries, and that of the free path needn't be the product of the other two. These medians follow whichever modes still carry the heat, so more scattering can raise them.", "Branches are counted from the lowest at each wavevector.", "The phonons' mesh has 343 wavevectors, and a listed mode's share of the heat is that of all its equivalent wavevectors together. The modes nearest Γ also stand for the longer waves that the mesh misses, so their shares, and those of the lowest frequencies, depend on the mesh.", "Tunnelling between branches is in the conductivity, and is left out of the shares of the heat and of the medians.", "The grains' walls are taken to scatter every phonon. The values by axis within one grain have the bulk crystal's tunnelling.", "Wavevectors q are in the reciprocal axes of the conventional cell.", "The values leave out spin–orbit coupling.", "The remaining notes are on the crystal's structure and ground state.", "The gap in r²SCAN is typically 20 to 30% too narrow, by our tests."], "values": {"conductivity_W_per_m_K": 2.0, "conductivity_by_axis_W_per_m_K": {"a": 1.6, "b": 2.2, "c": 2.1}, "principal_conductivities_W_per_m_K": [1.5, 2.2, 2.2], "isotopically_pure_conductivity_W_per_m_K": 2.0, "conductivity_in_100_nm_grains_W_per_m_K": 1.6, "conductivity_by_axis_within_one_100_nm_grain_W_per_m_K": {"a": 1.3, "b": 1.8, "c": 1.7}, "frequency_below_which_heat_is_carried_in_100_nm_grains_cm-1": {"50%": 48, "90%": 140}, "percent_of_heat_by_the_lowest_three_branches_in_100_nm_grains": 67, "lattice_thermal_diffusivity_mm2_per_s": 1.0, "isochoric_heat_capacity_MJ_per_m3_K": 1.97, "heat_carriers": {"median_free_path_nm": 20, "median_speed_km_per_s": 2.2, "median_lifetime_ps": 7.9, "percent_of_heat_capacity_that_carries_half_the_heat": 0.87}, "frequency_below_which_heat_is_carried_cm-1": {"50%": 41, "90%": 117}, "percent_of_heat_by_frequency_cm-1": {"0 to 20": 16, "20 to 40": 31, "40 to 60": 26, "60 to 80": 8, "80 to 100": 5, "100 to 120": 4, "120 to 140": 2, "140 to 160": 1, "160 to 180": 1, "180 to 200": 1, "over 200": 5}, "percent_of_heat_by_branch": {"1": 30, "2": 25, "3": 20, "4": 3, "5": 2, "6": 1, "7 to 60": 19}, "modes_that_carry_the_most_heat": [{"branch": 1, "at": "q = (1/7, 0, −1/7)", "equivalent_wavevectors": 2, "frequency_cm-1": 11, "speed_km_per_s": 2.3, "lifetime_ps": 76, "percent_of_heat": 3.1}, {"branch": 3, "at": "q = (0, 1/7, 0)", "equivalent_wavevectors": 2, "frequency_cm-1": 32, "speed_km_per_s": 4.6, "lifetime_ps": 18, "percent_of_heat": 2.7}, {"branch": 1, "at": "q = (1/7, 1/7, −1/7)", "equivalent_wavevectors": 4, "frequency_cm-1": 19, "speed_km_per_s": 2.2, "lifetime_ps": 38, "percent_of_heat": 2.5}, {"branch": 1, "at": "q = (0, 0, 1/7)", "equivalent_wavevectors": 2, "frequency_cm-1": 12, "speed_km_per_s": 2.1, "lifetime_ps": 69, "percent_of_heat": 2.2}, {"branch": 2, "at": "q = (0, 1/7, 0)", "equivalent_wavevectors": 2, "frequency_cm-1": 17, "speed_km_per_s": 2.5, "lifetime_ps": 46, "percent_of_heat": 2.1}, {"branch": 3, "at": "q = (1/7, 0, −1/7)", "equivalent_wavevectors": 2, "frequency_cm-1": 29, "speed_km_per_s": 3.9, "lifetime_ps": 17, "percent_of_heat": 2.0}, {"branch": 3, "at": "q = (0, 1/7, 1/7)", "equivalent_wavevectors": 4, "frequency_cm-1": 41, "speed_km_per_s": 4.0, "lifetime_ps": 9.2, "percent_of_heat": 1.9}, {"branch": 2, "at": "q = (0, 0, 1/7)", "equivalent_wavevectors": 2, "frequency_cm-1": 16, "speed_km_per_s": 2.3, "lifetime_ps": 46, "percent_of_heat": 1.9}], "heat_capacity_weighted_anharmonic_linewidth_percent_of_frequency": 3.4, "cubic_forces_at_classical_thermal_displacements_percent_of_harmonic": 17, "four_phonon_percent_of_heat_carrying_phonons_scattering": 12, "tunnelling_percent_of_conductivity": 15}, "structure": {"cell": {"a": 6.796, "b": 7.238, "c": 8.716, "beta": 126.73}, "sites": [["Sr", "4e", 0.139, 0.1286, 0.3695], ["Te", "4e", 0.372, 0.6689, 0.6048], ["O", "4e", 0.0881, 0.6839, 0.9799], ["O", "4e", 0.2221, 0.0297, 0.9368], ["O", "4e", 0.394, 0.5899, 0.8189]], "relaxed_in": "r²SCAN", "starting_structure": "a calculated one from the Materials Project"}, "ground_state": {"method": "r²SCAN", "program": "dft", "energy_above_hull_meV_per_atom": 0, "magnetic_order": "none"}, "notes_on_the_results": {"notes": ["The direction of the lowest principal value lies 15° from the normal to b and c.", "The conductivity would be 13% higher without four-phonon scattering, and unchanged in the relaxation-time approximation.", "Our own correction for the longest sound waves, which phono3py's mesh samples poorly, gives 13% of the conductivity.", "Tunnelling isn't calculated again for the mean values without four-phonon scattering, with one isotope of each element and in grains, but is held at 0.29 W/(m K).", "By the fitted force constants, the lowest optical mode at Γ is 62 cm⁻¹, with 48% of its kinetic energy on Te, 36% on Sr and 16% on O; and the lowest mode of the waves that double the cell, at q = (1/2, 0, 1/2), is 38 cm⁻¹, with 46% of its kinetic energy on Te, 35% on Sr and 19% on O. Under 40 cm⁻¹ the fit can be off by tens of cm⁻¹, and can hide a weak instability.", "A separate calculation of its harmonic spectrum, by frozen waves, found no imaginary mode at its own wavevectors."]}, "run_times": {"this_property": ["Drawing of randomly displaced supercells: 2 s on 4 vCPUs (AMD EPYC).", "r²SCAN single point, 62 runs: from 10 s (100 atoms, 2 k-points) to 32 s (100 atoms, 2×2×2 k-mesh) on 16 vCPUs (AMD EPYC), summing to 17 min.", "r²SCAN single point, 12 runs: from 20 s to 36 s (both of those: 60 atoms, 4 k-points) on 4 vCPUs (AMD EPYC), summing to 4.8 min.", "r²SCAN DFPT permittivity and Born charges with their ground state (20 atoms, 36 k-points, further k-points of its own for the field's response): 17 s on 16 vCPUs (AMD EPYC).", "phono3py and FourPhonon, phonon Boltzmann transport with three-phonon scattering and randomly sampled four-phonon processes, after a fit of force constants to given forces (20 atoms, 343 three-phonon q-points): 5.7 min on 16 vCPUs (Intel Xeon).", "Together these used 6.3 vCPU-hours."]}}